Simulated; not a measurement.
{"formula": "RbCdPO4", "space_group": "P2_1/m", "property": "electric field gradients and quadrupole couplings", "method": {"name": "r²SCAN", "program": "dft", "known_error": "In our tests on 74 crystals, 83 quadrupole couplings of various elements lay typically 10% from the measured ones, and within 25% four times in five, though small ones can be far off."}, "notes": ["The gradients are for atoms at rest. Vzz is the tensor's principal value of largest size. A coupling is the size of eQVzz/h, for the isotope's tabulated quadrupole moment Q (Stone, IAEA, INDC(NDS)-0833, 2021). A site's number counts its element's sites in the structure's order.", "The remaining notes are on the crystal's structure and ground state.", "The gap in r²SCAN is typically 20 to 30% too narrow, by our tests."], "caution": "Some of these results are doubtful; see the notes after them.", "structure": {"cell": {"a": 5.472, "b": 5.72, "c": 7.348, "beta": 107.5}, "sites": [["Rb", "2e", 0.1961, 0.25, 0.4342], ["Cd", "2e", 0.289, 0.25, 0.9664], ["P", "2e", 0.7377, 0.25, 0.8423], ["O", "2e", 0.9025, 0.25, 0.7053], ["O", "2e", 0.9149, 0.25, 0.0489], ["O", "4f", 0.4467, 0.5348, 0.1909]], "relaxed_in": "r²SCAN", "starting_structure": "a calculated one from the Alexandria database"}, "values": {"sites": {"Rb": {"Vzz_1e21_V_per_m2": -4.57, "asymmetry": 0.57, "Vzz_axis": "at 20° to its shortest bond (to O)", "isotope": "87Rb", "quadrupole_coupling_size_MHz": 14.7, "highest_NQR_line_MHz": 7.76}, "Cd": {"Vzz_1e21_V_per_m2": -2.94, "asymmetry": 0.81}, "P": {"Vzz_1e21_V_per_m2": 1.2, "asymmetry": 0.42}, "O1": {"Vzz_1e21_V_per_m2": 7.92, "asymmetry": 0.42, "isotope": "17O", "quadrupole_coupling_size_MHz": 4.9, "highest_NQR_line_MHz": 1.42}, "O2": {"Vzz_1e21_V_per_m2": 7.25, "asymmetry": 0.42, "isotope": "17O", "quadrupole_coupling_size_MHz": 4.49, "highest_NQR_line_MHz": 1.31}, "O3": {"Vzz_1e21_V_per_m2": 7.37, "asymmetry": 0.14, "isotope": "17O", "quadrupole_coupling_size_MHz": 4.56, "highest_NQR_line_MHz": 1.36}}}, "ground_state": {"method": "r²SCAN", "program": "dft", "energy_above_hull_meV_per_atom": 0, "magnetic_order": "none"}, "notes_on_the_results": {"notes": ["Where the asymmetry is near 1, Vzz's sign and axis say little."]}, "run_times": {"this_property": ["r²SCAN single point with electric field gradients (14 atoms, 200 k-points): 5 s on 16 vCPUs (Intel Xeon)."]}}